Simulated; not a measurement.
{"material": "amorphous Ge₄₇Te₅₃", "family": "selector and phase-change alloys", "design": {"base": "Te", "second": "Ge", "second_percent": 47, "third": null, "third_percent": 0, "fourth": null, "fourth_percent": 0}, "nominal_atomic_percent": {"Ge": 47.0, "Te": 53.0}, "method": "One cell of this glass, which learned potentials quenched from the melt and DFT then relaxed. One cell's values scatter about the glass's. The melts were cooled under a load, which was chosen to bring six trial glasses near their measured densities. So fast a quench leaves more disorder than a real glass has, and the composition may really crystallise or unmix. VASP then calculated the cells in r²SCAN+rVV10 at one k-point, without spin. A cell counts as relaxed if no force is over 0.15 eV/Å. A learned potential proposes how the ions follow a strain or a field, and directions in which it slides are pinned. That can leave one cell's modulus a fifth too high. The moduli are Voigt's averages, an upper bound. Neighbours are counted within 0.4 Å of the sum of their covalent radii but not across four-membered rings, and their means are over the atoms. The mean bond length averages each kind of bond's median. The formation energy is from the elements' crystals and molecules, whose runs had their own cutoff and k-meshes, with no correction. The electrons' responses are plain r²SCAN's. The spectrum is of independent electrons on a finer mesh, with the empty bands raised by HSE06's shift. Tauc's line is fitted where α is 100,000 to 400,000 per cm. The index is at 1550 nm, from that spectrum alone. The index leaves out the defects' absorption, below the Tauc gap or under 0.25 eV in r²SCAN. A nearly gapless cell's index can be a fifth from the others'.", "check_against_measurements": {"summary": "Against measurements on chalcogenide films and glasses, this method's mean error, and its root-mean-square error in a change, were: density 3% low and 4% (32 cases, and 1 with no value); Young's modulus 14% low and 20% (32 cases); index 7% high and 11% (18 cases); dielectric constant κ 4% high and 24% (8 cases, and 2 with no value); Tauc gap 22% low and 29% (27 cases). Over amorphous materials of all sorts, they were 1% high and 2% for 50 bond lengths, and 1% high and 13% for 53 coordination numbers. Between like materials the Tauc gap did no better than predicting no change. There were too few cases to judge dielectric constant κ. No formation energy or thermal conductivity was compared.", "properties": {"density": {"bar": "met", "least_change_taken_as_resolved": "10%"}, "Young's modulus": {"bar": "missed, with an error in a change of 20%, against a bar of 13% and 44% for predicting no change", "least_change_taken_as_resolved": "22%"}, "refractive index": {"bar": "missed, with an error in a change of 11%, against a bar of 3.5% and 22% for predicting no change", "least_change_taken_as_resolved": "13%"}, "mean bond length": {"bar": "missed, with an error in a change of 2.7% among films, against a bar of 2% and 22% for predicting no change", "least_change_taken_as_resolved": "4%"}, "mean coordination number": {"bar": "missed, with an error in a change of 13% (15% among films), against a bar of 10% and 69% for predicting no change", "least_change_taken_as_resolved": "17%"}}, "failed": {"Tauc gap, between like materials": "an error in a change of 29%, against a bar of 9% and 24% for predicting no change"}}, "atoms_in_the_cell": {"Ge": 47, "Te": 53}, "density_g_per_cm3": 5.571, "youngs_modulus_gpa": 25.48, "mean_coordination": 2.84, "mean_bond_length_angstrom": 2.724, "formation_energy_ev_per_atom": 0.064, "bulk_modulus_gpa": 22.124, "shear_modulus_gpa": 9.74, "failures": [], "structure_from_the_learned_potential": {"cubic_cell_side_angstrom": 14.428, "positions_angstrom": {"Ge": [[0.549, 9.966, 8.339], [10.894, 8.086, 1.042], [7.828, 14.24, 6.585], [0.84, 5.742, 1.286], [12.616, 2.84, 10.109], [1.771, 6.831, 5.52], [10.457, 1.717, 0.878], [3.474, 12.659, 13.481], [0.059, 10.785, 12.04], [11.032, 11.314, 10.987], [13.582, 9.593, 2.868], [9.812, 7.715, 10.518], [5.859, 13.238, 7.904], [8.912, 7.724, 8.137], [11.232, 4.07, 1.856], [1.489, 2.385, 8.539], [12.862, 1.326, 3.997], [9.837, 10.109, 4.109], [13.908, 2.789, 14.229], [4.38, 9.418, 14.046], [10.087, 4.033, 5.497], [12.678, 0.232, 11.157], [2.93, 11.803, 2.751], [10.426, 4.106, 9.846], [4.668, 5.81, 0.245], [8.53, 0.8, 12.146], [1.454, 2.557, 11.063], [4.51, 3.261, 14.394], [5.811, 6.61, 7.087], [3.483, 5.978, 11.025], [9.4, 11.991, 7.437], [11.107, 14.265, 5.215], [7.472, 0.617, 1.22], [4.22, 4.667, 6.972], [2.766, 1.24, 6.476], [3.524, 12.3, 11.08], [5.73, 10.028, 5.251], [12.596, 9.959, 9.52], [5.482, 13.659, 1.641], [6.982, 4.521, 11.338], [14.223, 6.397, 9.155], [4.618, 13.214, 4.12], [7.191, 8.082, 2.121], [14.034, 12.59, 4.79], [7.038, 3.99, 2.696], [7.035, 11.543, 10.978], [6.463, 1.782, 5.805]], "Te": [[1.416, 7.605, 3.02], [13.597, 3.13, 7.634], [4.608, 1.472, 3.949], [12.866, 13.095, 7.025], [6.459, 7.555, 13.722], [7.299, 2.708, 13.973], [9.232, 13.601, 14.402], [9.814, 13.284, 9.813], [8.898, 1.438, 3.263], [12.243, 12.004, 2.993], [10.851, 9.574, 7.52], [7.166, 12.569, 4.535], [0.569, 0.692, 12.672], [1.678, 3.307, 1.396], [5.344, 14.038, 10.387], [1.559, 11.154, 14.319], [1.16, 12.438, 10.053], [5.93, 6.614, 9.872], [5.925, 11.86, 14.049], [2.353, 6.905, 13.857], [4.945, 2.319, 7.945], [13.335, 9.117, 0.243], [14.209, 4.496, 11.629], [4.655, 9.687, 2.717], [2.297, 4.992, 8.772], [12.842, 0.703, 1.416], [8.142, 2.849, 9.546], [7.772, 8.301, 4.974], [9.051, 10.154, 1.495], [0.904, 0.352, 4.157], [2.379, 4.289, 5.138], [11.001, 1.97, 12.533], [3.545, 0.465, 0.321], [10.719, 5.712, 7.698], [9.123, 5.708, 2.356], [10.28, 1.757, 6.957], [3.436, 12.993, 6.868], [12.795, 3.966, 4.078], [1.411, 10.704, 4.756], [1.447, 8.331, 10.28], [7.213, 4.239, 5.438], [5.053, 6.0, 2.81], [4.664, 9.956, 11.083], [9.133, 9.749, 12.067], [12.392, 7.818, 11.016], [6.974, 10.818, 8.262], [12.341, 12.393, 12.955], [13.985, 7.61, 6.625], [11.569, 7.952, 3.694], [12.725, 5.73, 0.414], [9.532, 5.533, 11.971], [3.69, 8.273, 6.678], [3.974, 3.274, 11.731]]}}, "structure_relaxed_by_dft": {"cubic_cell_side_angstrom": 14.476, "positions_angstrom": {"Ge": [[0.639, 10.01, 8.381], [10.915, 8.095, 1.089], [7.853, 14.278, 6.643], [0.755, 5.808, 1.201], [12.705, 2.769, 9.966], [1.712, 6.787, 5.587], [10.433, 1.53, 0.703], [3.479, 12.678, 13.494], [0.071, 10.839, 12.006], [11.07, 11.379, 11.068], [13.507, 9.653, 3.142], [9.919, 7.779, 10.529], [5.861, 13.203, 7.896], [8.989, 7.944, 8.16], [11.142, 3.963, 1.893], [1.545, 2.439, 8.597], [12.84, 1.309, 3.982], [9.767, 10.106, 4.12], [13.937, 2.839, 14.273], [4.398, 9.431, 14.21], [10.097, 4.116, 5.404], [12.744, 0.207, 11.173], [2.874, 11.818, 2.675], [10.522, 4.132, 9.805], [4.652, 5.807, 0.219], [8.577, 0.773, 12.077], [1.471, 2.567, 11.124], [4.549, 3.199, 14.466], [5.79, 6.706, 6.949], [3.732, 5.978, 11.144], [9.514, 12.08, 7.458], [11.15, 14.24, 5.298], [7.496, 0.623, 1.255], [4.258, 4.69, 7.035], [2.813, 1.183, 6.561], [3.588, 12.346, 11.082], [5.705, 10.122, 5.237], [12.753, 10.106, 9.659], [5.455, 13.715, 1.625], [7.155, 4.555, 11.318], [14.264, 6.393, 9.241], [4.646, 13.206, 4.031], [7.134, 8.026, 2.147], [14.13, 12.771, 4.847], [7.022, 4.03, 2.737], [7.083, 11.588, 10.987], [6.472, 1.74, 5.782]], "Te": [[1.202, 7.581, 3.094], [13.769, 3.399, 7.631], [4.601, 1.426, 3.936], [13.023, 13.254, 7.12], [6.463, 7.583, 13.817], [7.304, 2.691, 13.983], [9.171, 13.586, 14.398], [9.951, 13.383, 9.849], [8.954, 1.448, 3.297], [12.246, 12.153, 3.109], [11.045, 9.729, 7.57], [7.247, 12.609, 4.573], [0.57, 0.708, 12.749], [1.623, 3.379, 1.404], [5.409, 14.1, 10.39], [1.563, 11.146, 14.334], [1.196, 12.507, 10.078], [6.103, 6.569, 9.755], [5.939, 11.862, 14.117], [2.289, 6.931, 13.819], [4.978, 2.319, 7.954], [13.349, 9.251, 0.511], [14.197, 4.453, 11.703], [4.542, 9.643, 2.724], [2.395, 5.074, 8.915], [12.877, 0.673, 1.367], [8.275, 2.767, 9.607], [7.753, 8.371, 5.011], [8.986, 10.091, 1.523], [0.918, 0.476, 4.12], [2.404, 4.236, 5.224], [11.065, 1.927, 12.495], [3.435, 0.42, 0.355], [10.648, 5.768, 7.664], [9.109, 5.775, 2.383], [10.346, 1.834, 6.943], [3.405, 12.92, 6.919], [12.816, 3.947, 4.081], [1.295, 10.739, 4.682], [1.484, 8.384, 10.324], [7.22, 4.213, 5.466], [4.979, 5.975, 2.829], [4.741, 10.014, 11.026], [9.164, 9.775, 12.119], [12.486, 7.882, 11.054], [7.141, 10.824, 8.312], [12.422, 12.476, 13.018], [14.0, 7.644, 6.719], [11.479, 7.917, 3.786], [12.687, 5.639, 0.378], [9.661, 5.567, 11.971], [3.597, 8.335, 6.716], [4.02, 3.21, 11.769]]}}, "run_times": ["melt and quench on a learned NEP in LAMMPS, and an anneal on PET-MAD-S 1.6, 6 runs (100 atoms): 1,084 to 1,390 s each on 4 vCPUs (AMD EPYC, Intel Xeon).", "r²SCAN+rVV10 relaxation in VASP, 6 runs (100 atoms): 621 to 881 s each on 16 vCPUs (AMD EPYC, Intel Xeon).", "r²SCAN response to a field in VASP, with no result, 3 runs: 65 to 154 s each on 16 vCPUs (AMD EPYC, Intel Xeon).", "r²SCAN+rVV10 elastic constants in VASP, 5 runs (100 atoms): 670 to 1,339 s each on 16 vCPUs (AMD EPYC, Intel Xeon).", "HSE06 levels in VASP, 4 runs (100 atoms): 157 to 227 s each on 16 vCPUs (AMD EPYC, Intel Xeon).", "r²SCAN optical spectrum in VASP, 4 runs (100 atoms): 340 to 856 s each on 16 vCPUs (AMD EPYC, Intel Xeon).", "r²SCAN response to a field in VASP (100 atoms): 3,559 s on 16 vCPUs (AMD EPYC).", "r²SCAN+rVV10 force constants in VASP (100 atoms): 841 s on 16 vCPUs (AMD EPYC).", "r²SCAN+rVV10 elastic constants in VASP, with no result: 247 s on 16 vCPUs (Intel Xeon)."]}